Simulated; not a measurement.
{"formula": "LiLaS2", "space_group": "P2_1/c", "property": "phonon spectrum", "method": {"name": "harmonic phonons by finite displacements in r²SCAN", "program": "The DFT code for the forces and phonopy 4.13 for the interpolation, with our own scripts for the force constants and sums", "known_error": "In our tests of r²SCAN on insulators without moments, the highest optical frequency at Γ, without any longitudinal shift, was typically 1.3% from the measured one (91 crystals) and the entropy at 298 K 1.2% (62), with nine in ten within about 6 and 4%, but one soft polar mode was 30% too low."}, "notes": ["The force constants are from frozen waves at 8 distinct wavevectors, on a superlattice that is at least 13 Å across.", "The LO–TO splitting is from Born charges and ε∞ found by perturbation theory with r²SCAN.", "The optical frequencies at Γ are without the shift of the longitudinal modes.", "The sums over the modes are given whether or not the crystal survives to each temperature, and leave out anharmonicity and thermal expansion.", "An instability between the calculated wavevectors could be missed, as could a weak one to a uniform strain.", "The Debye temperature is that of a Debye spectrum with the same mean frequency, and can lie far from the usual one, which rests on the sound waves.", "The dispersion's lines are in the reciprocal axes of the conventional cell, and run from Γ up to the wave that doubles the primitive cell. A point with * is interpolated, which is least sure for the lowest branches, and can make a real mode imaginary. At ζ = 0 the longitudinal modes have their shift for that direction.", "Wavevectors q are in the reciprocal axes of the conventional cell.", "The remaining notes are on the crystal's structure and ground state.", "The gap in r²SCAN is typically 20 to 30% too narrow, by our tests."], "values": {"has_imaginary_modes": false, "highest_frequency_cm-1": 477, "optical_frequencies_at_gamma_cm-1": [85, 88, 89, 93, 96, 108, 110, 116, 124, 127, 142, 151, 156, 159, 160, 170, 176, 178, 180, 184, 191, 196, 201, 205, 206, 211, 211, 220, 220, 227, 240, 247, 247, 261, 276, 284, 289, 373, 376, 381, 383, 444, 450, 452, 454], "highest_longitudinal_frequency_at_gamma_cm-1": 477, "frequencies_at_zone_boundary_cm-1": {"q = (1/2, 0, 0)": [46, 67, 69, 71, 85, 96, 96, 105, 106, 112, 114, 116, 132, 137, 150, 151, 152, 155, 162, 171, 179, 183, 185, 193, 196, 202, 207, 210, 215, 215, 225, 228, 236, 241, 259, 261, 266, 267, 282, 299, 375, 375, 389, 411, 443, 446, 450, 458], "q = (0, 1/2, 0)": [57, 57, 67, 67, 95, 95, 97, 97, 108, 108, 112, 112, 138, 138, 154, 154, 161, 161, 174, 174, 183, 183, 187, 187, 199, 199, 206, 206, 217, 217, 222, 222, 237, 237, 257, 257, 275, 275, 286, 286, 372, 372, 381, 381, 449, 449, 468, 468], "q = (0, 0, 1/2)": [62, 62, 62, 62, 83, 83, 97, 97, 108, 108, 117, 117, 146, 146, 156, 156, 166, 166, 173, 173, 176, 176, 192, 192, 201, 201, 207, 207, 217, 217, 233, 233, 236, 236, 248, 248, 278, 278, 300, 300, 376, 376, 378, 378, 448, 448, 452, 452], "q = (1/2, 1/2, 0)": [62, 62, 78, 78, 81, 81, 99, 99, 112, 112, 120, 120, 146, 146, 153, 153, 156, 156, 177, 177, 180, 180, 188, 188, 201, 201, 203, 203, 220, 220, 226, 226, 232, 232, 248, 248, 269, 269, 287, 287, 372, 372, 393, 393, 450, 450, 455, 455], "q = (0, 1/2, 1/2)": [63, 63, 77, 77, 82, 82, 98, 98, 111, 111, 119, 119, 150, 150, 157, 157, 164, 164, 170, 170, 186, 186, 194, 194, 197, 197, 215, 215, 220, 220, 224, 224, 239, 239, 242, 242, 282, 282, 283, 283, 375, 375, 376, 376, 451, 451, 456, 456], "q = (1/2, 1/2, 1/2)": [68, 68, 76, 76, 80, 80, 89, 89, 120, 120, 121, 121, 147, 147, 154, 154, 170, 170, 172, 172, 192, 192, 199, 199, 207, 207, 208, 208, 213, 213, 219, 219, 240, 240, 241, 241, 273, 273, 277, 277, 378, 378, 382, 382, 451, 451, 452, 452], "q = (1/2, 0, 1/2)": [71, 71, 81, 81, 81, 81, 94, 94, 105, 105, 112, 112, 149, 149, 157, 157, 164, 164, 166, 166, 178, 178, 195, 195, 203, 203, 206, 206, 217, 217, 225, 225, 241, 241, 252, 252, 259, 259, 294, 294, 377, 377, 390, 390, 444, 444, 453, 453]}, "dispersion_cm-1": {"(ζ, 0, 0)": {"ζ = 0": [0, 0, 0, 85, 88, 89, 93, 96, 109, 110, 116, 124, 127, 149, 151, 159, 160, 161, 170, 176, 180, 184, 191, 196, 201, 205, 206, 211, 211, 220, 220, 221, 227, 240, 247, 261, 274, 284, 289, 289, 373, 375, 383, 412, 444, 450, 454, 456], "ζ = 1/4*": [29, 39, 61, 79, 83, 90, 92, 98, 110, 111, 114, 125, 127, 142, 151, 155, 158, 160, 167, 169, 182, 184, 188, 194, 196, 204, 206, 209, 211, 218, 221, 225, 236, 245, 245, 260, 269, 278, 286, 295, 374, 376, 386, 411, 444, 449, 450, 458], "ζ = 1/2": [46, 67, 69, 71, 85, 96, 96, 105, 106, 112, 114, 116, 132, 137, 150, 151, 152, 155, 162, 171, 179, 183, 185, 193, 196, 202, 207, 210, 215, 215, 225, 228, 236, 241, 259, 261, 266, 267, 282, 299, 375, 375, 389, 411, 443, 446, 450, 458]}, "(0, ζ, 0)": {"ζ = 0": [0, 0, 0, 85, 88, 89, 93, 96, 109, 110, 116, 124, 127, 142, 151, 156, 160, 161, 176, 177, 178, 180, 191, 192, 201, 205, 206, 207, 211, 220, 220, 221, 240, 247, 247, 261, 276, 279, 285, 289, 374, 375, 381, 383, 444, 452, 454, 477], "ζ = 1/4*": [30, 36, 60, 77, 86, 91, 95, 96, 104, 109, 113, 128, 130, 141, 153, 156, 159, 163, 171, 177, 178, 179, 190, 193, 200, 201, 205, 212, 212, 214, 220, 230, 233, 243, 251, 260, 275, 278, 285, 288, 373, 373, 381, 382, 445, 452, 458, 475], "ζ = 1/2": [57, 57, 67, 67, 95, 95, 97, 97, 108, 108, 112, 112, 138, 138, 154, 154, 161, 161, 174, 174, 183, 183, 187, 187, 199, 199, 206, 206, 217, 217, 222, 222, 237, 237, 257, 257, 275, 275, 286, 286, 372, 372, 381, 381, 449, 449, 468, 468]}, "(0, 0, ζ)": {"ζ = 0": [0, 0, 0, 85, 88, 89, 93, 96, 109, 110, 116, 124, 134, 143, 151, 156, 159, 166, 170, 176, 180, 184, 186, 191, 196, 205, 206, 211, 211, 220, 220, 227, 240, 244, 247, 261, 276, 284, 289, 312, 373, 375, 382, 383, 444, 450, 454, 456], "ζ = 1/4*": [33, 33, 53, 82, 84, 87, 90, 100, 108, 109, 116, 122, 142, 149, 154, 154, 165, 167, 169, 175, 177, 181, 185, 185, 200, 205, 210, 210, 211, 219, 222, 230, 237, 244, 247, 257, 275, 285, 290, 309, 373, 376, 379, 382, 445, 451, 453, 454], "ζ = 1/2": [62, 62, 62, 62, 83, 83, 97, 97, 108, 108, 117, 117, 146, 146, 156, 156, 166, 166, 173, 173, 176, 176, 192, 192, 201, 201, 207, 207, 217, 217, 233, 233, 236, 236, 248, 248, 278, 278, 300, 300, 376, 376, 378, 378, 448, 448, 452, 452]}}, "density_of_states": {"bin_width_cm-1": 25, "percent_of_modes": [0, 1, 5, 10, 9, 4, 12, 10, 14, 8, 5, 5, 0, 0, 3, 5, 0, 3, 5, 0]}, "mean_frequency_cm-1": 213, "mean_frequency_by_element_cm-1": {"Li": 322, "La": 109, "S": 210}, "debye_temperature_of_the_mean_frequency_K": 408, "widest_gap_cm-1": 59, "branch_groups": [{"branches": 40, "range_cm-1": [0, 312], "kinetic_energy_percent": {"S": 58, "La": 30, "Li": 12}}, {"branches": 4, "range_cm-1": [371, 413], "kinetic_energy_percent": {"Li": 88, "S": 11}}, {"branches": 4, "range_cm-1": [443, 477], "kinetic_energy_percent": {"Li": 90}}], "zero_point_energy_meV_per_atom": 39.6, "vibrational_free_energy_meV_per_atom": {"50 K": 39, "100 K": 36, "200 K": 21, "298 K": -5, "600 K": -124, "1000 K": -341}, "vibrational_entropy_J_per_K_mol_atoms": {"50 K": 2.5, "100 K": 8.8, "200 K": 20.6, "298 K": 29.1, "600 K": 45.6, "1000 K": 58.1}, "isochoric_heat_capacity_J_per_K_mol_atoms": {"50 K": 5.4, "100 K": 13.2, "200 K": 20.2, "298 K": 22.5, "600 K": 24.3, "1000 K": 24.7}, "isochoric_specific_heat_at_298_K_J_per_g_K": 0.428, "mean_on_site_force_constant_N_per_m": {"Li": 49, "La": 119, "S": 91}, "rms_displacement_along_one_axis_at_298_K_Å": {"Li": 0.151, "La": 0.086, "S": 0.095}, "rms_displacement_along_one_axis_at_0_K_Å": {"Li": 0.097, "La": 0.036, "S": 0.054}, "rms_displacement_by_axis_at_298_K_Å": {"Li": {"a": 0.125, "b": 0.114, "c": 0.189}, "La": {"a": 0.086, "b": 0.082, "c": 0.09}, "S": {"a": 0.093, "b": 0.092, "c": 0.1}}}, "structure": {"cell": {"a": 6.944, "b": 7.384, "c": 7.005, "beta": 101.81}, "sites": [["Li", "4e", 0.1737, 0.1415, 0.1848], ["La", "4e", 0.297, 0.5671, 0.1953], ["S", "4e", 0.0716, 0.6339, 0.7996], ["S", "4e", 0.4152, 0.2375, 0.986]], "relaxed_in": "r²SCAN", "starting_structure": "a calculated one from the Alexandria database"}, "ground_state": {"method": "r²SCAN", "program": "dft", "energy_above_hull_meV_per_atom": 0, "magnetic_order": "none"}, "notes_on_the_results": {"notes": ["The zone's boundary is listed only where a wave doubles the cell. The softest mode there has 71% of its kinetic energy on La and 23% on S, and moves the atoms mostly along c. Li moves furthest."]}, "run_times": {"this_property": ["r²SCAN single point (16 atoms, 96 k-points): 35 s on 4 vCPUs (Intel Xeon).", "r²SCAN single point, 108 runs: from 8 s (16 atoms, 96 k-points) to 75 s (32 atoms, 48 k-points) on 16 vCPUs, summing to 46 min.", "r²SCAN DFPT permittivity and Born charges with their ground state (16 atoms, 40 k-points, further k-points of its own for the field's response): 22 s on 16 vCPUs (AMD EPYC).", "phonopy, phonon spectrum and thermal properties from given force constants (16 atoms): 4 s on 4 vCPUs (AMD EPYC).", "phonopy, phonon density of states from given force constants (16 atoms): 2 s on 4 vCPUs (AMD EPYC).", "phonopy, phonon dispersion from given force constants (16 atoms): 1 s on 4 vCPUs (AMD EPYC).", "Together these used 13 vCPU-hours."]}}